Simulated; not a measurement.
{"formula": "KAs4O6I", "space_group": "P6/mmm", "property": "orbital make-up of the electronic states", "method": {"name": "r²SCAN+rVV10, with Löwdin's projections of the states", "program": "our DFT code", "known_error": "In our tests on 61 crystals, our DFT code and VASP agreed within 0.05 eV on a centre and 1 point on a share nine times in ten, but another choice of orbitals often changes a share by 10 to 60% of itself, and typically moves a centre by 0.1 eV, or by 0.3 for an early metal's d and 0.7 for a metal's p."}, "notes": ["Our DFT code projects the states on free atoms' orbitals, made orthogonal by Löwdin's method, and our own script averages over energy, so counts and shares are approximate.", "A shell's centre is the mean energy of the middle 80% of its filled states, over all its element's atoms, and its marks are the means around their 10% and 90% points. Its count includes its share of the bonds, so a formally empty shell has one too.", "What a shell has below the lowest energy that is counted, as in the 2s bands of N, O and F, is left out, so its count can be short.", "Energies are from the valence-band top, and states are counted down to −12 eV, or −17 for K 3p and As 4s. A shell may have gaps between its marks, so its centre is a mean and needn't be a level. Weight in a distant band can pull a mark far out, and the centre too.", "The shares of the highest filled and the lowest empty state are means over any states that are degenerate with them. Those within 0.3 eV can differ, since a flatter band nearby can outweigh that state.", "The rest of the states lies in shells that aren't named, such as most elements' outer s, or in no orbital, as between the atoms. Most metals' empty p shells aren't projected on, so their neighbours' counts and shares take in part of that weight.", "These states are calculated without spin–orbit coupling, which would split I 5p.", "The remaining notes are on the crystal's structure and ground state.", "The gap in r²SCAN+rVV10 is typically 20 to 30% too narrow, by our tests."], "values": {"filled_shells": {"K 3p": {"electrons_per_atom": 6.0, "centre_eV": -12.56, "lower_mark_eV": -12.6, "upper_mark_eV": -12.5}, "As 4s": {"electrons_per_atom": 1.4, "centre_eV": -7.96, "lower_mark_eV": -12.0, "upper_mark_eV": -1.3}, "As 4p": {"electrons_per_atom": 1.8, "centre_eV": -4.94, "lower_mark_eV": -7.4, "upper_mark_eV": -1.7}, "O 2p": {"electrons_per_atom": 4.8, "centre_eV": -4.32, "lower_mark_eV": -8.0, "upper_mark_eV": -2.0}, "I 5p": {"electrons_per_atom": 5.5, "centre_eV": -1.5, "lower_mark_eV": -3.1, "upper_mark_eV": -0.4}}, "shares_within_0.3_eV_of_the_valence_band_top_percent": {"I 5p": 55, "O 2p": 19, "As 4s": 15, "As 4p": 8, "the rest": 2}, "shares_within_0.3_eV_of_the_conduction_band_bottom_percent": {"As 4p": 58, "O 2p": 17, "As 4s": 3, "the rest": 22}, "shares_of_the_highest_filled_state_percent": {"I 5p": 54, "O 2p": 20, "As 4s": 17, "As 4p": 8, "the rest": 1}, "shares_of_the_lowest_empty_state_percent": {"As 4p": 54, "As 4s": 14, "O 2p": 3, "the rest": 29}}, "structure": {"cell": {"a": 5.276, "c": 9.009}, "sites": [["K", "1a", 0, 0, 0], ["As", "4h", "1/3", "2/3", 0.2837], ["O", "6i", 0.5, 0, 0.1755], ["I", "1b", 0, 0, 0.5]], "relaxed_in": "r²SCAN+rVV10", "starting_structure": "a measured one from the Crystallography Open Database"}, "ground_state": {"method": "r²SCAN+rVV10", "program": "our DFT code", "energy_above_hull_meV_per_atom": 0, "magnetic_order": "none"}, "notes_on_the_results": {"notes": ["The highest energy at which K 3p holds most of the states is −12.46 eV, with no empty range between that and the next filled states."]}, "run_times": {"this_property": ["Our DFT code, r²SCAN+rVV10 single point with density of states (12 atoms, 108 k-points, 864-point k-mesh for the density of states): 10 s on 16 vCPUs (AMD EPYC)."]}}